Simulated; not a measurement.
{"formula": "La2Y3Ni2", "space_group": "C2/m", "property": "magnetic ground state among collinear orders", "method": {"name": "r²SCAN", "program": "dft", "known_error": "On metals with no moment on V to Ni or in an f shell in our tests, it told rightly whether a magnet has a net moment or is an antiferromagnet in 4 of 7, gave moments to 7 of 18 that have no magnetic order, and made weak magnets' moments several times too large. Its competing phases and elements may have used any of our builds. Put on one zero, their energies agreed within 0.13 meV per atom in nine of ten, but about one magnetic run in fifty ended in another state."}, "notes": ["The moments are spins alone, and a site's is that within a sphere whose radius is about 0.4 of its atom's shortest bond.", "A label such as Y1 counts that element's sites, in the structure's order.", "The polarisation is averaged over about 0.1 eV."], "caution": "Some of these results are doubtful; see the notes after them.", "values": {"magnetic_order": "ferromagnetic", "kind_of_order_is_decided_in_this_method": true, "net_moment_μB_per_formula_unit": 1.01, "magnetisation_T": 0.062, "site_moments_μB": {"La": 0.08, "Y1": 0.08, "Y2": 0.04, "Ni": 0.04}, "spin_polarisation_at_fermi_level_percent": 33, "list_of_orders": [{"order": "parallel spins", "energy_meV_per_magnetic_atom": 0}, {"order": "no moments", "energy_meV_per_magnetic_atom": 13.9}]}, "structure": {"cell": {"a": 12.526, "b": 3.647, "c": 9.244, "beta": 115.44}, "sites": [["La", "4i", 0.328, 0, 0.1944], ["Y", "2a", 0, 0, 0], ["Y", "4i", 0.1174, 0, 0.4235], ["Ni", "4i", 0.3298, 0, 0.7605]], "relaxed_in": "r²SCAN", "starting_structure": "a calculated one from the Alexandria database"}, "ground_state": {"method": "r²SCAN", "program": "dft", "energy_above_hull_meV_per_atom": 30}, "notes_on_the_results": {"notes": ["By their coarse meshes of k-points, the list's energies can be several meV off.", "DFT often gives a metal weak moments that the real one lacks, so this one's may not be real.", "This is the lowest state found from 11 collinear starts. The list's distances and energies, per magnetic atom, are from rougher runs with fewer k-points, on the structure relaxed from parallel spins. With the two compared states relaxed and with the full k-points, the best other state lies 10.5 meV per magnetic atom higher. Most of the moment lies outside the spheres of the atoms that count as magnetic, so these energies aren't couplings between those atoms' spins. The atoms that count as magnetic here are all of the La and 1/3 of the Y."]}}